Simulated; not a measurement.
{"formula": "IrAsP", "space_group": "P2_1/c", "property": "band gap under pressure", "method": {"name": "r²SCAN, from cells of slightly less and more volume with the shape and atoms relaxed, at 0 K", "program": "dft", "known_error": "In our tests of r²SCAN on nine mostly stiff crystals without moments, the gap's dE/d ln V was on average 1.0 eV from the measured one and its dE/dP 7 meV per GPa, though a soft crystal's error per GPa can be many times that."}, "notes": ["The slopes leave out spin–orbit coupling, which can change them."], "structure": {"cell": {"a": 5.946, "b": 5.946, "c": 6.011, "beta": 111.64}, "sites": [["Ir", "4e", 0.2178, 0.0091, 0.2059], ["As", "4e", 0.3425, 0.6208, 0.1338], ["P", "4e", 0.1586, 0.1286, 0.8184]], "relaxed_in": "r²SCAN", "starting_structure": "a calculated one, made by putting other elements into a structure from the Materials Project or the Crystallography Open Database and relaxing it with the learned potential PET-OMat"}, "values": {"gap_slope_with_pressure_meV_per_GPa": 9.4, "gap_slope_with_log_volume_eV": -1.75, "least_direct_gap_slope_with_log_volume_eV": -3.74, "hydrostatic_bulk_modulus_GPa": 186}, "ground_state": {"method": "r²SCAN", "program": "dft", "energy_above_hull_meV_per_atom": 0, "band_gap_eV": 0.93, "band_gap_with_spin_orbit_eV": 0.91, "magnetic_order": "none"}, "notes_on_the_results": {"notes": ["With 2% less and more volume (steps of 0.02 in ln V), and the shape and atoms relaxed, the pressure changes by +3.91 and −3.55 GPa, which is a bulk modulus of 186 GPa. Each 1% of volume changes a by 0.36%, b by 0.29% and c by 0.32%, and the angles too.", "The r²SCAN gap changes by +36 meV when squeezed and by −34 meV when stretched, so dE/d ln V is −1.75 eV and dE/dP is 9.4 meV per GPa.", "The least direct gap changes by +75 meV when squeezed and by −75 meV when stretched, so its dE/d ln V is −3.74 eV and its dE/dP is 20.1 meV per GPa.", "The remaining notes are on the crystal's structure and ground state.", "At its size, the gap in r²SCAN is typically 20 to 40% too narrow, by our tests, and can be under half the real one."]}, "run_times": {"this_property": ["r²SCAN relaxation in a fixed cell, 7 runs (12 atoms, 192 k-points): from 16 s (3 steps) to 44 s (6 steps) on 16 vCPUs (AMD EPYC), summing to 2.6 min.", "r²SCAN single point with band energies, 3 runs (12 atoms, bands at 55 k-points): from 9 s (128 k-points) to 10 s (120 k-points) on 16 vCPUs (AMD EPYC), summing to 28 s.", "Together these used 50 vCPU-minutes."]}}